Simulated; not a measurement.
{"formula": "AuSb2P", "space_group": "Pmm2", "property": "relaxed structure and formation energy", "method": {"name": "r²SCAN", "program": "dft", "known_error": "On compounds other than oxides and halides in our tests, it missed measured formation enthalpies by 0.06 eV per atom and volumes by 1.6% on average. Its competing phases and elements may have used any of our builds. Put on one zero, their energies agreed within 0.13 meV per atom in nine of ten, but about one magnetic run in fifty ended in another state."}, "notes": ["A learned potential took the relaxation's first steps, and DFT finished it. No distortion of lower symmetry was looked for, except any that an order of spins or orbitals brings, so the crystal may be unstable against one.", "The values with spin–orbit coupling rest on a further run, with no atom moved. All the others leave it out.", "The hull is built from a list of measured and predicted phases of these elements, in the same method. Most of those were relaxed by a learned potential and then loosely by DFT, which in a few left the potential's cell as it was.", "In our tests the cohesive energies of 22 transition metals missed by 0.4 eV per atom on average, and a compound carries its elements' errors in proportion.", "The states at the Fermi level are averaged over about 0.1 eV.", "A label such as Sb1 counts that element's sites, in the structure's order.", "The formation energy is relative to fcc Au, rhombohedral Sb and black P (measured enthalpies usually start from red P or else from white P, which lies higher).", "Our list of phases has no other structure of this formula, so none was compared."], "structure": {"cell": {"a": 3.83, "b": 5.61, "c": 4.29}, "sites": [["Au", "1a", 0, 0, 0], ["Sb", "1b", 0, 0.5, 0.0492], ["Sb", "1c", 0.5, 0, 0.5033], ["P", "1d", 0.5, 0.5, 0.4516]], "relaxed_in": "r²SCAN", "before_relaxation": {"source": "a calculated one from the Alexandria database", "space_group": "Pmm2", "cell": {"a": 3.909, "b": 5.651, "c": 4.24}, "sites": [["Au", "1a", 0, 0, 0], ["Sb", "1b", 0, 0.5, 0.0524], ["Sb", "1c", 0.5, 0, 0.5033], ["P", "1d", 0.5, 0.5, 0.4633]]}}, "values": {"formation_energy_eV_per_atom": 0.017, "energy_above_hull_meV_per_atom": 101, "cohesive_energy_eV_per_atom": 2.96, "band_gap_eV": 0.0, "states_at_fermi_level_per_eV_per_atom": 0.29, "unenhanced_sommerfeld_coefficient_mJ_per_K2_per_mol_of_atoms": 0.67, "density_g_per_cm3": 8.49, "volume_Å3_per_atom": 23.04, "magnetic_order": "none", "formation_energy_with_spin_orbit_eV_per_atom": 0.017, "band_gap_with_spin_orbit_eV": 0.0, "states_at_fermi_level_with_spin_orbit_per_eV_per_atom": 0.28, "dimensions_of_bonding": 3, "is_polar": true, "nearest_neighbours_Å": {"Sb–P": 2.58, "Au–Sb": 2.81}, "neighbours": {"Au": "6 Sb (2 at 2.81, 2 at 2.87 and 2 at 2.89 Å) [octahedron, angles 83 to 96°]", "Sb1": "4 P (2 at 2.58 and 2 at 3.20 Å) and 2 Au at 2.81 Å", "Sb2": "2 P at 2.81 Å and 4 Au (2 at 2.87 and 2 at 2.89 Å)", "P": "6 Sb (2 at 2.58, 2 at 2.81 and 2 at 3.20 Å) [PSb₆ octahedron, uneven bonds, angles 74 to 96°]"}, "shortest_distances_of_other_pairs_Å": {"Au–Au": 3.83, "Sb–Sb": 3.83}, "lowest_mixture_of_other_formulas": [{"formula": "Au2P3", "space_group": "C2/m", "share_of_atoms": 0.417, "formation_energy_eV_per_atom": -0.166, "structure_is_from": "the Materials Project"}, {"formula": "Sb", "share_of_atoms": 0.333}, {"formula": "AuSb2", "space_group": "Pa-3", "share_of_atoms": 0.25, "formation_energy_eV_per_atom": -0.059, "structure_is_from": "the Materials Project"}], "energy_above_that_mixture_meV_per_atom": 101}, "notes_on_the_results": {"notes": ["Through its 4 P, Sb1 shares edges with 4 Sb, and corners with 12 Sb (Sb–P–Sb 86 to 169°). Through its 2 P, Sb2 shares corners with 10 Sb (Sb–P–Sb 86 to 171°). That count leaves out Au.", "No moments survive from a start with parallel spins."]}, "run_times": {"relaxation_and_ground_state": ["The learned potential PET-MAD, first guess at the structure, which DFT may not use (4 atoms): 12 s on 4 vCPUs (AMD EPYC).", "r²SCAN single point, 3 runs (4 atoms): from 7 s (336 k-points, light settings) to 12 s (336 k-points, spin-polarised, light settings) on 4 vCPUs, summing to 29 s.", "r²SCAN relaxation (4 atoms, 420 k-points, 7 steps): 22 s on 4 vCPUs (AMD EPYC).", "r²SCAN relaxation (4 atoms, 2,288 k-points, 7 steps): 25 s on 16 vCPUs (AMD EPYC).", "r²SCAN single point with band energies (4 atoms, 480 k-points, bands at 374 k-points): 19 s on 4 vCPUs (AMD EPYC).", "r²SCAN single point with density of states (4 atoms, 1,920 k-points): 12 s on 16 vCPUs (AMD EPYC).", "r²SCAN+SOC single point with density of states (4 atoms, 1,920 k-points): 46 s on 16 vCPUs (AMD EPYC).", "Together these used 28 vCPU-minutes."]}}